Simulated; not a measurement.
{"formula": "Sc12Cu6In", "space_group": "Im-3", "property": "optical response and colour of a metal", "method": {"name": "r²SCAN", "program": "dft", "known_error": "In our tests on 21 metals, its reflectance near 633 nm missed the measured one by 4 percentage points in the median, but by 19 to 28 in copper, TiN and AuAl₂, and in an earlier test by 38 in VN."}, "notes": ["The spectrum is that of independent particles, without local fields or spin–orbit coupling. The free electrons' damping isn't calculated, but taken as 0.1 eV. The transitions between bands are smeared by 0.1 eV, and their lifetimes, which would smooth peaks and dips, are left out.", "A reflectance is a flat surface's at normal incidence, and the colour is that of its mirror reflection in daylight. They and ε are means over polarisations. The film is free-standing and has that mean ε, and the sunlight is AM1.5G. The sphere is far smaller than the wavelength, and a value for a range is a mean over photon energy.", "r²SCAN puts the filled d bands of Cu too high, so any transitions from them begin too low, in a true metal by some tenths of an eV.", "The lowest plasmon is taken as the first energy at which ε₁ rises through zero with an ε₂ under 2, or under 5 if that zero is sharp. The strongest peak of energy loss can lie far higher. Over 8 eV ε₁ often grazes zero, so the plasmon can be many eV wide, and another zero could have counted. Its energy hasn't been tested against measurement."], "structure": {"cell": {"a": 9.149}, "sites": [["Sc", "24g", 0, 0.1898, 0.2935], ["Cu", "12e", 0.1291, 0, 0.5], ["In", "2a", 0, 0, 0]], "relaxed_in": "r²SCAN", "starting_structure": "a calculated one from the Alexandria database"}, "values": {"unscreened_plasma_energy_of_free_electrons_eV": 1.63, "lowest_plasmon_eV": 12.97, "interband_onset_eV": null, "reflectance_percent": {"450 nm": 50, "550 nm": 58, "633 nm": 60, "650 nm": 61}, "permittivity_at_633_nm": {"ε1": -6.3, "ε2": 17}, "interband_ε2": {"0.5 eV": 52, "0.75 eV": 58, "1 eV": 45, "1.25 eV": 34, "1.5 eV": 26, "2 eV": 17, "3 eV": 6.8, "5 eV": 7.1}, "plasmonic_quality_−ε1/ε2_at_633_nm": 0.36, "colour_CIELAB": {"L*": 81, "a*": -3, "b*": 8, "C*": 9}, "sunlight_absorbed_by_an_opaque_piece_percent": 41, "daylight_through_a_10_nm_film_percent": 29, "absorption_of_a_small_sphere_in_water_um2_per_um3": {"400 to 700 nm": 25, "700 to 1350 nm": 4.8}, "mean_interband_ε2_from_800_to_2500_nm": 44}, "ground_state": {"method": "r²SCAN", "program": "dft", "energy_above_hull_meV_per_atom": 31, "magnetic_order": "none"}, "notes_on_the_results": {"notes": ["The mean ε₁ first rises through zero at 0.16 eV, but with an ε₂ of 89 that is too damped to count as a plasmon. The lowest zero that is sharp, or has little loss, is the plasmon at 12.97 eV.", "Up to 8 eV, the mean ε₂ of the transitions between bands has a local peak of 57 at 0.7 eV. It is already over 1 at 0.3 eV, the lowest energy that is looked at, so no onset is given. A clear window, in which it stays under 1 just above the plasmon, is looked for only where the plasmon lies under 5 eV.", "Between 0.5 and 5 eV, a small sphere of it in water absorbs with its most prominent peak at 2.88 eV, where its cross-section for each volume is 43 μm² per μm³ and ε is −2.2 + 6.8i. By 5 eV that cross-section has risen further, to 64. The sphere's plasmon needs ε₁ near −3.5 and a small ε₂."]}, "run_times": {"this_property": ["r²SCAN single point with independent-particle optics (19 atoms, 6×6×6 k-mesh, 300 bands, k·p interpolation between the k-points): 6.8 min on 4 vCPUs (Intel Xeon)."]}}